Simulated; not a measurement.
{"formula": "Au3Zn5", "space_group": "C2/m", "property": "Mössbauer parameters", "of": {"nucleus": "197Au"}, "method": {"name": "r²SCAN", "program": "dft", "known_error": "Those of linear gold(I) were 11 to 38% too small, and those of square-planar gold(III) up to 1.9 mm/s off, most of all where the measured one is near zero."}, "notes": ["Spin–orbit coupling is left out, which can move the gradients at and beside Au. In our tests it moved some heavy elements' by next to nothing, and Bi's in Bi₂Se₃ by over half.", "Where the asymmetry is near 1, the signs and Vzz's axis say little.", "The line was fitted to shifts from −1.47 to +2.45 mm/s, so one outside that range may be further off."], "caution": "Some of these results are doubtful; see the notes after them.", "values": {"sites": {"Au1": {"isomer_shift_mm_per_s": null, "quadrupole_splitting_mm_per_s": 1.4, "Vzz_1e21_V_per_m2": 11.5, "asymmetry": 0.99}, "Au2": {"isomer_shift_mm_per_s": null, "quadrupole_splitting_mm_per_s": -3.88, "Vzz_1e21_V_per_m2": -36.6, "asymmetry": 0.02, "Vzz_axis": "along a (towards a neighbouring Au)"}, "Au3": {"isomer_shift_mm_per_s": null, "quadrupole_splitting_mm_per_s": -1.23, "Vzz_1e21_V_per_m2": -11.3, "asymmetry": 0.44, "Vzz_axis": "at 33° to its shortest bond (to Zn)"}}}, "structure": {"cell": {"a": 5.107, "b": 14.061, "c": 7.435, "beta": 108.53}, "sites": [["Au", "4g", 0, 0.1671, 0], ["Au", "4h", 0, 0.2618, 0.5], ["Au", "4i", 0.3567, 0, 0.6653], ["Zn", "4i", 0.2485, 0, 0.996], ["Zn", "8j", 0.1106, 0.3268, 0.1922], ["Zn", "8j", 0.1493, 0.0959, 0.3467]], "relaxed_in": "r²SCAN", "starting_structure": "a calculated one from the Alexandria database"}, "ground_state": {"method": "r²SCAN", "program": "dft", "energy_above_hull_meV_per_atom": 23, "magnetic_order": "none"}, "notes_on_the_results": {"notes": ["The parameters are for atoms at rest. Velocities are for the γ ray of 77.3 keV. The splitting has the sign of eQVzz, for the ground level's tabulated quadrupole moment Q of +547 mb (Stone, IAEA, INDC(NDS)-0833, 2021). A site's number counts its element's sites in the structure's order.", "At Au1 the isomer shift comes out as +3.43 mm/s.", "At Au1, a coarser mesh of k-points changes the quadrupole splitting by 0.08 mm/s.", "At Au1 the asymmetry is so near 1 that the quadrupole splitting and Vzz have no sign.", "At Au2 the isomer shift comes out as +3.38 mm/s.", "At Au3 the isomer shift comes out as +3.26 mm/s.", "By Löwdin's projections in the DFT code, Au1's d orbitals hold 9.77 electrons, and dxy + dx²−y² − (dxz + dyz)/2 − dz² is −0.03, with z along the axis of Vzz; Au2's d orbitals hold 9.76 electrons, and dxy + dx²−y² − (dxz + dyz)/2 − dz² is +0.05, with z along the axis of Vzz; Au3's d orbitals hold 9.77 electrons, and dxy + dx²−y² − (dxz + dyz)/2 − dz² is +0.02, with z along the axis of Vzz. These counts move charge from anions to cations, so they compare only between sites with like neighbours, and to about 0.03 electron. A positive imbalance makes Vzz more positive, but uneven p orbitals, which aren't counted, often outweigh it.", "The isomer shift is against a source in Pt, from the density at the nucleus by a straight line that is fitted to the measured shifts of 12 sites. It misses those by nearly a fifth of their range, so the shift isn't given as a value."]}, "run_times": {"this_property": ["r²SCAN single point with electric field gradients (16 atoms, 756 k-points): 72 s on 16 vCPUs (Intel Xeon).", "r²SCAN single point with electric field gradients on a coarser k-mesh as a check (16 atoms, 375 k-points): 1.9 min on 4 vCPUs (Intel Xeon).", "r²SCAN single point (16 atoms, 375 k-points): 72 s on 16 vCPUs (Intel Xeon).", "Together these used 46 vCPU-minutes."]}}